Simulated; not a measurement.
{"series": "Reduction of Ce(IV) with n × peroxide, at a net charge of +4 − n, to Ce(III), with no proton", "what_changes": "the number of ligands, n", "about": "These values are gathered from the members' own records, and the series may have further members that aren't given here. A pair of members is compared in the methods that have both. The methods disagree on it if two put it in opposite orders, each by more than any stated margin, and it's otherwise too close to tell if one is within that margin. Signs are counted likewise. A percentage is null where the mean size is within the margin. Agreement between methods doesn't show that they're right.", "quantities": [{"quantity": "standard potential against the hydrogen electrode, in V, with 12 outer waters", "methods_and_checks": ["Single points in def2-TZVPD and SMD water, with any CCSD(T) in a local approximation (DLPNO) and near its basis limit, on B3LYP-D4's structures and vibrations of the lowest forms that a learned potential proposed, at 25 °C. Any CCSD(T) has ωB97M-V's outer waters. All methods share their arrangements, which scatter by about 6 kJ/mol a solute, so small differences between members may be chance. Against 76 potentials that were measured, or follow from measured constants, ωB97M-V's values with 12 outer waters were 0.20 V off on average (34% of their mean size), with a mean error of +0.12. The other methods' average misses were: PBE0-D3(BJ) 0.19, r²SCAN-D4 0.31, CCSD(T) 0.08 (on 12). Between like-charged cases that differ only in the ion or the ligand, the 104 changes were off by 35% of their measured mean size, and 96% of the 83 of 0.2 V or more had the right sign. Within one oxidation state, the 46 changes were off by 14% of their measured mean size, and 100% of the 35 of 0.2 V or more had the right sign. The check of ωB97M-V, whose marks were 0.3 V, 50% and 85%, was passed."], "members": [{"member": "n = 1", "note": "[Ce(HO₂)(H₂O)₇]³⁺ + e⁻ ⇌ [Ce(HO₂)(H₂O)₆]²⁺ + H₂O.", "ωB97M-V": 1.51, "PBE0-D3(BJ)": 1.62, "r²SCAN-D4": 0.56}, {"member": "n = 2", "note": "[Ce(HO₂)₂(H₂O)₅]²⁺ + e⁻ ⇌ [Ce(HO₂)₂(H₂O)₅]⁺.", "ωB97M-V": 1.12, "PBE0-D3(BJ)": 1.1, "r²SCAN-D4": 0.13}, {"member": "n = 3", "note": "[Ce(HO₂)₃(H₂O)₄]⁺ + e⁻ ⇌ [Ce(HO₂)₃(H₂O)₃] + H₂O.", "ωB97M-V": 0.87, "PBE0-D3(BJ)": 0.97, "r²SCAN-D4": -0.09}], "agreement": {"margin": 0.05, "all methods": {"on_each_member's_sign": {"agree": 2, "disagree": 1}, "on_each_pair's_order": {"agree": 3, "disagree": 0}}, "PBE0-D3(BJ) against ωB97M-V": {"on_each_member's_sign": {"agree": 3, "disagree": 0}, "on_each_pair's_order": {"agree": 3, "disagree": 0}, "mean_difference": 0.0633, "mean_absolute_difference_as_percent_of_the_mean_size": 6.6, "mean_absolute_difference_in_changes_between_members_as_percent_of_their_mean_size": 20.3}, "r²SCAN-D4 against ωB97M-V": {"on_each_member's_sign": {"agree": 2, "disagree": 1}, "on_each_pair's_order": {"agree": 3, "disagree": 0}, "mean_difference": -0.967, "mean_absolute_difference_as_percent_of_the_mean_size": 82.9, "mean_absolute_difference_in_changes_between_members_as_percent_of_their_mean_size": 6.3}}}, {"quantity": "standard potential against the hydrogen electrode, in V, with no outer waters", "methods_and_checks": ["Single points in def2-TZVPD and SMD water, with any CCSD(T) in a local approximation (DLPNO) and near its basis limit, on B3LYP-D4's structures and vibrations of the lowest forms that a learned potential proposed, at 25 °C. Each species' form was chosen by ωB97M-V, allowing for outer waters, and so needn't be its lowest without them, or in another method. Against 76 potentials that were measured, or follow from measured constants, ωB97M-V's values with no outer waters were 0.47 V off on average (83% of their mean size), with a mean error of +0.43. The other methods' average misses were: PBE0-D3(BJ) 0.36, r²SCAN-D4 0.27, LC-ωPBE-D3(BJ) 0.44, CCSD(T) 0.29 (on 12). Between like-charged cases that differ only in the ion or the ligand, the 104 changes were off by 29% of their measured mean size, and 99% of the 83 of 0.2 V or more had the right sign. Within one oxidation state, the 46 changes were off by 18% of their measured mean size, and 100% of the 35 of 0.2 V or more had the right sign. The check of ωB97M-V, whose marks were 0.3 V, 50% and 85%, was missed."], "members": [{"member": "n = 1", "note": "[Ce(HO₂)(H₂O)₇]³⁺ + e⁻ ⇌ [Ce(HO₂)(H₂O)₆]²⁺ + H₂O.", "ωB97M-V": 1.9, "PBE0-D3(BJ)": 1.75, "r²SCAN-D4": 0.79, "LC-ωPBE-D3(BJ)": 2.16}, {"member": "n = 2", "note": "[Ce(HO₂)₂(H₂O)₅]²⁺ + e⁻ ⇌ [Ce(HO₂)₂(H₂O)₅]⁺.", "ωB97M-V": 1.24, "PBE0-D3(BJ)": 1.0, "r²SCAN-D4": 0.06, "LC-ωPBE-D3(BJ)": 1.39}, {"member": "n = 3", "note": "[Ce(HO₂)₃(H₂O)₄]⁺ + e⁻ ⇌ [Ce(HO₂)₃(H₂O)₃] + H₂O.", "ωB97M-V": 0.65, "PBE0-D3(BJ)": 0.43, "r²SCAN-D4": -0.55, "LC-ωPBE-D3(BJ)": 0.86}], "agreement": {"margin": 0.05, "all methods": {"on_each_member's_sign": {"agree": 2, "disagree": 1}, "on_each_pair's_order": {"agree": 3, "disagree": 0}}, "PBE0-D3(BJ) against ωB97M-V": {"on_each_member's_sign": {"agree": 3, "disagree": 0}, "on_each_pair's_order": {"agree": 3, "disagree": 0}, "mean_difference": -0.203, "mean_absolute_difference_as_percent_of_the_mean_size": 16.1, "mean_absolute_difference_in_changes_between_members_as_percent_of_their_mean_size": 7.2}, "r²SCAN-D4 against ωB97M-V": {"on_each_member's_sign": {"agree": 2, "disagree": 1}, "on_each_pair's_order": {"agree": 3, "disagree": 0}, "mean_difference": -1.16, "mean_absolute_difference_as_percent_of_the_mean_size": 92.1, "mean_absolute_difference_in_changes_between_members_as_percent_of_their_mean_size": 7.2}, "LC-ωPBE-D3(BJ) against ωB97M-V": {"on_each_member's_sign": {"agree": 3, "disagree": 0}, "on_each_pair's_order": {"agree": 3, "disagree": 0}, "mean_difference": 0.207, "mean_absolute_difference_as_percent_of_the_mean_size": 16.4, "mean_absolute_difference_in_changes_between_members_as_percent_of_their_mean_size": 8.8}}}]}